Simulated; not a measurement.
{"formula": "Ge3N4", "space_group": "Fd-3m", "property": "point defect", "of": {"defect": "Sb on Ge's site", "site": ["Ge", "16d", 0.5, 0.5, 0.5]}, "method": {"name": "HSE06 supercell at one k-point, with the atoms held where r²SCAN left them after a search in PBEsol, and corrected for its size", "program": "VASP 6.6.1, with our DFT code for the band gap and the permittivities, and pydefect 0.10.1 for the correction", "known_error": "Twenty donors' levels were 0.13 eV from measured ones on average, but the eight deeper than 0.1 eV were 0.3 off and the worst 1.2."}, "notes": ["Only the nearest neighbours are listed, so longer bonds may be left out.", "The remaining notes are on the crystal's structure and ground state.", "The gap in r²SCAN is typically 20 to 30% too narrow, by our tests."], "caution": "Some of these results are doubtful; see the notes after them.", "structure": {"origin_choice": 2, "cell": {"a": 8.215}, "sites": [["Ge", "8a", 0.125, 0.125, 0.125], ["Ge", "16d", 0.5, 0.5, 0.5], ["N", "32e", 0.2581, 0.2581, 0.2581]], "relaxed_in": "r²SCAN", "starting_structure": "a calculated one from the Materials Project"}, "values": {"host_band_gap_eV": 3.44, "stable_charges": [1, 0], "transition_levels": [{"charges": "+1/0", "above_valence_band_eV": 3.41, "below_conduction_band_eV": 0.03, "kind": "shallow donor"}]}, "ground_state": {"method": "r²SCAN", "program": "our DFT code", "energy_above_hull_meV_per_atom": 108, "magnetic_order": "none"}, "notes_on_the_results": {"notes": ["Charges from +1 to −1 were calculated, in a supercell of 84 atoms whose images lie 10.1 Å apart. There, at one mean-value k-point, away from Γ, VASP relaxed eight defect structures with PBEsol, and then, with r²SCAN, the best at each charge that the defect held. A relaxation stops, often at its first step in the second functional, once it is predicted to gain under 4 meV more in the first or 8 meV in the second, and that gain is counted. One that runs out of steps may have up to 50 meV left. The size correction (after Kumagai and Oba) uses a static permittivity of 14.8. Of two sites it is on the one that is lowest at a charge of +1, by 0.27 eV in PBEsol. Its other charges were started only there, and on another site its levels may differ.", "VASP then ran HSE06 on two of the defect's structures and on the perfect cell, with the atoms held. Those are the states that were stable in r²SCAN or might become so, and the hybrid hasn't tested any other charge. The valence-band top is the perfect cell's highest level, moved by r²SCAN's step from its k-point to the true top, and the gap of 3.4 eV is HSE06's by our DFT code.", "As the Fermi level rises through the gap, the defect's charge goes from +1 to 0. (+1/0) is shallow: no deeper state of its electron was found, and a hydrogen-like model with a calculated band mass of 0.46 free-electron masses binds it by roughly 0.028 eV. No negative state was found to be stable in the gap.", "Counting from the valence-band top, the study from r²SCAN's energies, in the same gap, has (+1/0) shallow, about 0.028 eV from the conduction-band bottom by a hydrogen-like model.", "At a charge of +1, it has 6 N at 2.06 Å, where Ge had 6 N at 1.99 Å.", "In HSE06 some of the charge is in a band at a charge of 0, so that state is left out.", "At a charge of −1 the extra electrons spread widely from each of the search's usual starting structures that settled in PBEsol, whose conduction band lies too low. So three distorted starting structures were relaxed again at a k-point where that band lies 0.88 eV higher. None gave a settled structure with those electrons localised in the gap. A DX centre isn't ruled out.", "These further numbers aren't settled. A state at a charge of 0 isn't counted, since some of the charge is in a band. If it is counted, then by HSE06's own states, at +1 and 0, (+1/0) lies 0.33 eV inside the conduction band. The energy of so spread an electron depends on the cell. At its one k-point, the perfect crystal's lowest empty level lies 0.75 eV above the conduction-band bottom, and the electron gains up to 0.16 eV by exchange with itself.", "A shallow level's depth isn't the hybrid's own, since the model takes its mass and permittivity from the study in r²SCAN. HSE06 often makes so wide a gap too narrow, by a few tenths of an eV or, in the widest, by over 2 eV, so levels may lie further from one edge or both than is given, and one just inside the true gap may be missed.", "The remaining notes are on the crystal's structure and ground state.", "The crystal lies 108 meV per atom above another structure of this formula, one from the Materials Project in space group P31c."]}, "run_times": {"this_property": ["Our DFT code, r²SCAN single point (14 atoms, 4×4×4 k-mesh): 5 s on 4 vCPUs (AMD EPYC).", "Our DFT code, HSE06 single point with band energies (14 atoms, 4×4×4 k-mesh, bands at 1 k-point): 16 s on 16 vCPUs (AMD EPYC).", "Our DFT code, r²SCAN single point with band energies (14 atoms, 5×5×5 k-mesh, bands at 4 k-points): 6 s on 4 vCPUs (AMD EPYC).", "Our DFT code, r²SCAN DFPT Γ-point phonons, permittivity and Born charges with their ground state (14 atoms, 5×5×5 k-mesh, further k-points of its own for the field's response): 42 s on 4 vCPUs (AMD EPYC 9R45).", "pydefect, finite-size charge corrections, 9 runs: 2 to 3 s each on 4 vCPUs (AMD EPYC), summing to 21 s.", "Its runs, timed or not, include those on the perfect crystal, and the semilocal search for the defect's structures."]}}